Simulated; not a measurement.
{"formula": "MgGaBi2", "space_group": "P4/mmm", "property": "relaxed structure and formation energy", "method": {"name": "r²SCAN+rVV10", "program": "dft"}, "notes": ["A learned potential took the relaxation's first steps, and DFT finished it. No distortion of lower symmetry was looked for, except any that an order of spins or orbitals brings, so the crystal may be unstable against one.", "The values with spin–orbit coupling rest on a further run, with no atom moved. All the others leave it out.", "The hull is built from a list of measured and predicted phases of these elements, in the same method. Most of those were relaxed by a learned potential and then loosely by DFT, which in a few left the potential's cell as it was.", "Without spin–orbit coupling, which lowers free atoms of Tl, Pb, Bi and Po, the cohesive energy is too high.", "The states at the Fermi level are averaged over about 0.1 eV.", "The formation energy is relative to hcp Mg, α-Ga and rhombohedral Bi.", "Our list of phases has no other structure of this formula, so none was compared."], "values": {"formation_energy_eV_per_atom": 0.075, "energy_above_hull_meV_per_atom": 204, "cohesive_energy_eV_per_atom": 2.41, "band_gap_eV": 0.0, "states_at_fermi_level_per_eV_per_atom": 0.54, "unenhanced_sommerfeld_coefficient_mJ_per_K2_per_mol_of_atoms": 1.28, "density_g_per_cm3": 8.24, "volume_Å3_per_atom": 25.79, "magnetic_order": "none", "formation_energy_with_spin_orbit_eV_per_atom": 0.08, "band_gap_with_spin_orbit_eV": 0.0, "states_at_fermi_level_with_spin_orbit_per_eV_per_atom": 0.59, "dimensions_of_bonding": 3, "is_polar": false, "nearest_neighbours_Å": {"Bi–Bi": 3.22, "Mg–Bi": 3.23, "Ga–Bi": 3.26}, "neighbours": {"Mg": "8 Bi at 3.23 Å and 2 Ga at 3.28 Å", "Ga": "8 Bi at 3.26 Å and 2 Mg at 3.28 Å", "Bi": "2 Bi at 3.22 and 3.34 Å, 4 Mg at 3.23 Å and 4 Ga at 3.26 Å"}, "shortest_distances_of_other_pairs_Å": {"Mg–Mg": 3.97, "Ga–Ga": 3.97}, "lowest_mixture_of_other_formulas": [{"formula": "Mg3Bi2", "space_group": "P-3m1", "share_of_atoms": 0.417, "formation_energy_eV_per_atom": -0.31, "structure_is_from": "the Materials Project"}, {"formula": "Bi", "share_of_atoms": 0.333}, {"formula": "Ga", "share_of_atoms": 0.25}], "energy_above_that_mixture_meV_per_atom": 204}, "structure": {"cell": {"a": 3.967, "c": 6.555}, "sites": [["Mg", "1a", 0, 0, 0], ["Ga", "1b", 0, 0, 0.5], ["Bi", "2h", 0.5, 0.5, 0.2456]], "relaxed_in": "r²SCAN+rVV10", "before_relaxation": {"source": "a calculated one from the Alexandria database", "space_group": "P4/mmm", "cell": {"a": 3.982, "c": 6.724}, "sites": [["Mg", "1a", 0, 0, 0], ["Ga", "1b", 0, 0, 0.5], ["Bi", "2h", 0.5, 0.5, 0.2473]]}}, "notes_on_the_results": {"notes": ["No moments survive from a start with parallel spins."], "on_the_method": {"known_error": "On compounds with a large volume per atom in our tests, it missed measured formation enthalpies by 0.06 eV per atom and volumes by 1.7% on average. Its competing phases and elements may have used any of our builds. Put on one zero, their energies agreed within 0.13 meV per atom in nine of ten, but about one magnetic run in fifty ended in another state."}}, "run_times": {"relaxation_and_ground_state": ["The learned potential PET-MAD, first guess at the structure, which DFT may not use (4 atoms): 14 s on 4 vCPUs (AMD EPYC).", "r²SCAN+rVV10 single point, 3 runs (4 atoms): from 6 s (300 k-points, light settings) to 8 s (300 k-points, spin-polarised, light settings) on 4 vCPUs (Intel Xeon), summing to 22 s.", "r²SCAN+rVV10 relaxation (4 atoms, 384 k-points, 12 steps): 32 s on 4 vCPUs (Intel Xeon).", "r²SCAN+rVV10 relaxation (4 atoms, 2,016 k-points, 5 steps): 20 s on 16 vCPUs (Intel Xeon).", "r²SCAN+rVV10 single point with band energies (4 atoms, 392 k-points, bands at 205 k-points): 11 s on 4 vCPUs (Intel Xeon).", "r²SCAN+rVV10 single point with density of states (4 atoms, 2,025 k-points): 9 s on 16 vCPUs (Intel Xeon).", "r²SCAN+rVV10+SOC single point with density of states (4 atoms, 2,025 k-points): 19 s on 16 vCPUs (Intel Xeon).", "Together these used 18 vCPU-minutes."]}}